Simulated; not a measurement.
{"formula": "Hg3(BO3)2", "space_group": "R-3c", "property": "lattice thermal conductivity", "of": {"temperature_K": 600}, "method": {"name": "the phonons' Boltzmann equation with three-phonon, four-phonon and isotope scattering, and wave-like tunnelling between branches, on forces from r²SCAN+rVV10", "program": "The DFT code, phono3py 4.13 and FourPhonon 1.3, with our own scripts for the force constants", "known_error": "Our test against measurement left out runs that failed such a check."}, "notes": ["Wavevectors q are in the reciprocal axes of the conventional cell.", "The values leave out spin–orbit coupling.", "The remaining notes are on the crystal's structure and ground state.", "The gap in r²SCAN+rVV10 is typically 20 to 30% too narrow, by our tests."], "caution": "Some of these results are doubtful; see the notes after them.", "structure": {"cell": {"a": 8.983, "c": 12.519}, "sites": [["Hg", "18e", 0.358, 0, 0.25], ["B", "12c", 0, 0, 0.1149], ["O", "36f", 0.0768, 0.1761, 0.3855]], "relaxed_in": "r²SCAN+rVV10", "starting_structure": "a measured one from the Crystallography Open Database"}, "values": {"conductivity_W_per_m_K": null}, "ground_state": {"method": "r²SCAN+rVV10", "program": "dft", "energy_above_hull_meV_per_atom": 0, "magnetic_order": "none"}, "notes_on_the_results": {"notes": ["The conductivity isn't settled, since much of the heat would pass by tunnelling between modes, which this method overestimates in a crystal of weakly bound layers, chains or molecules.", "The solution itself came to 1.18 W/(m K), as a mean over directions. That and the figures below may be far off, and count as no values. The force constants were fitted to the forces in 64 randomly displaced supercells, with Born charges found by perturbation theory with r²SCAN.", "By direction, the solution came to 1.42 W/(m K) in the plane of a and b, and 0.69 along c. Across weak bonds the value is the least sure: in three layered crystals, other random supercells moved it by 11 to 24%, and the ratio of the best direction to the worst by up to 37%.", "The heat capacity is 2.71 MJ/(m³ K). In displacements as large as classical thermal motion's, the cubic forces are 21% of the harmonic ones. The strongest bonds set that figure, which says little of a loosely held atom. Over all the modes, most of which carry little heat, the phonons' widths are on average 6.5% of their frequencies, and would be 3.7% without four-phonon scattering. Four-phonon collisions make 31% of the scattering of those that carry the heat.", "Half of the heat is carried by phonons below 34 cm⁻¹, and nine tenths below 316, in a spectrum that reaches 1356 and whose widest gap runs from 952 to 1250. Half is carried by free paths of over 6.5 nm, in modes that hold 1.2% of the heat capacity. Half is carried by phonons that are faster than 1.4 km/s, and half by those that live longer than 4.3 ps. These medians follow whichever modes still carry the heat, so more scattering can raise them. Those figures are of the mean over directions. In the worst one, half of the heat is carried by modes that hold 0.76% of the heat capacity, and the carriers' velocities have a median component that way of 0.91 km/s, and their lifetimes a median of 5.1 ps. In the best, those are 0.75%, 1.1 km/s and 4.2 ps.", "By frequency, in steps of 50 cm⁻¹ from zero, the shares of the heat are 67, 15, 3, 2, 1, 0, 3, 2, 2 and 1%, with 4% above 500. By branch, counted from the lowest at each wavevector, the first 6 carry 22, 29, 14, 2, 1 and 1%, and the other 60 together 31%.", "These are the 8 modes with the largest shares of the heat on this mesh of 375 wavevectors, each with its number of equivalent wavevectors, its frequency, speed and lifetime, and their joint share: branch 2 at q = (1/5, 0, 0), ×6, 20 cm⁻¹, 2.3 km/s, 18 ps, 5.8%; branch 2 at q = (1/5, 0, 1/5), ×6, 18 cm⁻¹, 2.2 km/s, 15 ps, 3.6%; branch 2 at q = (0, 1/5, 1/5), ×6, 24 cm⁻¹, 2.2 km/s, 15 ps, 3.6%; branch 3 at q = (1/5, 0, 0), ×6, 34 cm⁻¹, 3.4 km/s, 4.5 ps, 3.2%; branch 3 at q = (0, 1/5, 1/5), ×6, 33 cm⁻¹, 3.3 km/s, 4.2 ps, 2.2%; branch 3 at q = (1/5, 0, 1/5), ×6, 37 cm⁻¹, 3.2 km/s, 4.1 ps, 2.0%; branch 1 at q = (1/5, 0, 0), ×6, 11 cm⁻¹, 1.4 km/s, 17 ps, 1.9%; branch 3 at q = (0, 0, 1/5), ×2, 11 cm⁻¹, 2.1 km/s, 38 ps, 1.9%. The modes nearest Γ also stand for the longer waves that the mesh misses, so their shares, and those of the lowest frequencies, depend on the mesh. The four-phonon rates are sampled at random, so the lifetime and share of a mode that is scattered mostly that way can be far off.", "It would be 33% higher without four-phonon scattering, 1% higher with one isotope of each element, and the same by relaxation times, which treat every collision as resisting the flow. Tunnelling between modes gives 34% of it, or 0.40 W/(m K), which is left out of the shares of the heat above. Our own correction for the longest sound waves, which phono3py's mesh samples poorly, gives 8% of the conductivity. In grains of 100 nm, whose walls scatter every phonon, it is 1.07 W/(m K), or 91% as much. That includes 0.39 W/(m K) of tunnelling, which was calculated again with the walls' scattering added to the modes' widths. Of the heat in those grains, tunnelling aside, half is carried below 37 cm⁻¹ and nine tenths below 338, and the lowest three branches carry 60%. With tunnelling, the conductivity within such a grain is 1.30 W/(m K) along a, 1.30 along b and 0.61 along c. Tunnelling isn't calculated again for the mean values without four-phonon scattering and with one isotope of each element, but is held at 0.40 W/(m K).", "By the fitted force constants, the lowest optical mode at Γ is 53 cm⁻¹, moving the atoms mostly along c, with 96% of its kinetic energy on Hg; and the lowest mode of the waves that double the cell, at q = (1/2, 0, 1/2), is 31 cm⁻¹, moving the atoms mostly along c, with 85% of its kinetic energy on Hg and 13% on O. Under 40 cm⁻¹ the fit can be off by tens of cm⁻¹, and can hide a weak instability. A mode can be low because its atoms are heavy, so these shares needn't show which atom is held most loosely.", "At 600 K its phonons are strongly damped. Heat then also shifts their frequencies, which is left out, and can change the value by a third or more.", "A separate calculation of its harmonic spectrum, by frozen waves, found no imaginary mode at its own wavevectors.", "The remaining notes are on the crystal's structure and ground state.", "Learned potentials relaxed some other structures of this formula and put them higher, and DFT didn't calculate them, so one may still be lower."]}, "run_times": {"this_property": ["Drawing of randomly displaced supercells: 2 s on 4 vCPUs (AMD EPYC).", "r²SCAN+rVV10 single point, 68 runs: from 7 s (66 atoms, 4 k-points) to 38 s (110 atoms, 2×2×2 k-mesh) on 16 vCPUs, summing to 19 min.", "r²SCAN DFPT permittivity and Born charges with their ground state (22 atoms, 54 k-points, further k-points of its own for the field's response): 21 s on 16 vCPUs (AMD EPYC).", "phono3py and FourPhonon, phonon Boltzmann transport with three-phonon scattering and randomly sampled four-phonon processes, after a fit of force constants to given forces (22 atoms, 375 three-phonon q-points): 6.5 min on 16 vCPUs (AMD EPYC).", "Together these used 6.9 vCPU-hours."]}}